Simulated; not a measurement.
{"property": "migration barrier of a dopant or an impurity", "host": "WS2", "host_structure": "bulk 2H", "guest": "K", "defect": "interstitial K", "charge": 1, "unpaired_electrons": 0, "choice_of_charge": "Only this charge was tried. It needn't be the stable one at a given Fermi level.", "definition": "The highest point of the lowest path that was found on which the guest can travel without end in at least one direction, counted from the defect's lowest form (a form is a relaxed local minimum), at a fixed charge and spin. As for diffusion in equilibrium, the path needn't pass through that form, though a guest that starts there has to get out of it first. The guest may take a host atom's site while that atom stays beside it (within 3.3 Å for the lowest form, unless the path has a lower one, and about 4.7 Å on the way, or 0.3 Å more in the larger cell). It leaves out the energy to form the defect, and any trapping at others.", "method": "Plane-wave PAW DFT in our DFT code, on the host's measured lattice (Schutte et al., 1987, doi:10.1016/0022-4596(87)90057-0), with the supercell fixed and all atoms free, but for one far atom in each layer, whose two coordinates along the layer were fixed to keep the layers in register. Forms were relaxed from many starts and joined by climbing-image elastic bands, in r²SCAN at 420 eV, in 72 sites with one mean-value k-point. The search then went on from its low forms and hops in 192 sites with one mean-value k-point. In all it took 57 relaxations and 22 bands in r²SCAN. r²SCAN's barrier is from single points on the deciding structures, at 520 eV with 2×2×2 k-points. HSE06's adds to each of those the change from r²SCAN to HSE06 in the 72-site cell, where both relaxed the forms and the bands. HSE06 had no search of its own. The barrier has no spin polarisation. Single points at 420 eV, with the searches' k-points, then tested the lowest form and the highest saddle against r²SCAN's triplet and, if that lay under 2.5 eV above, against a start with opposite spins. Warnings about magnetism can come from those. A charged cell has a uniform background, and no correction, which would nearly cancel in a barrier. There is no zero-point, thermal, spin–orbit or added dispersion term.", "known_errors": "Against measured barriers of interstitials, r²SCAN missed 13 in covalent semiconductors, mostly silicon, by 0.11 eV on average (at worst 0.75 too low); 5 of H, Li and He in TiO₂, SnO₂ and In₂O₃ by 0.42 eV on average (at worst 1.15 too low); and 10 loosely measured ones, most in nitrides, by 0.43 eV on average (at worst 1.15 too low). HSE06 did about as well. None was of a halogen or in HfO₂, ZrO₂ or Al₂O₃, and a measured barrier can include trapping or be along a harder direction. The search can miss a lower form or path. A second one, with other random starts and twice the effort, moved 3 of 97 barriers by over 0.1 eV. VASP, on the same structures, came within 0.02 eV of 18 r²SCAN barriers of closed-shell defects in hosts with a gap, on average, and 0.11 at worst.", "doubts": ["Some of these results are doubtful; see the notes after them."], "migration_barrier_eV": {"r2SCAN": 1.5, "HSE06": 1.47}, "r2SCAN_barrier_is_for_travel": "within the (0 0 1) plane", "directions": {"about": "These are r²SCAN's as relaxed, and those by extent count from form A. Directions and planes are in the conventional cell, and stand for their equivalents, which together may span more dimensions than one path does. All but the lowest had a lighter search, and so are upper bounds.", "r2SCAN_barriers_by_extent_of_travel_eV": {"within the (0 0 1) plane": 1.5}}, "path": {"about": "Structures and energies here are r²SCAN's as relaxed, before the final single points, and energies count from form A. A letter stands for all of a form's copies by symmetry, and a hop may be taken either way. Up to five of the lowest forms are listed, with those on the path. Other atoms than those named may lie well off their sites.", "forms": {"A": {"r2SCAN_energy_eV": 0.0, "is": "K between the sites. Nearest to the guest are 6 S at 2.63 to 2.64 Å."}}, "hops": [{"hop": 1, "between": ["A", "A"], "largest_moves": "K by 3.1 Å", "r2SCAN_energies_along_it_eV": [0.0, 0.21, 0.85, 1.5, 1.15, 0.43, 0.07, 0.0], "is_the_highest": true}], "a_sequence_of_hops_that_repeats": [1], "at_the_highest_saddle": "Nearest to the guest are 2 S at 2.43 Å and 4 S at 2.93 Å."}, "r2SCAN_as_relaxed_by_sites_in_the_supercell_eV": {"72": 1.87, "192": 1.5, "72, for the larger cell's form and saddle": 1.87}, "structures": {"about": "The cells are the host's measured ones. The atoms are those within 4.5 Å of the guest, in Å from it, as r²SCAN relaxed them. The saddle needn't lie beside the lowest form.", "space_group": "P6_3/mmc (194)", "conventional_cell_ang": [[3.153, 0.0, 0.0], [-1.577, 2.731, 0.0], [0.0, 0.0, 12.323]], "supercell_ang": [[12.612, 0.0, 0.0], [-6.306, 10.922, 0.0], [0.0, 0.0, 24.646]], "lowest_form": ["K 0.00 0.00 0.00", "S 0.00 -1.92 -1.81", "S 0.00 1.92 1.81", "S -1.66 0.96 -1.81", "S 1.66 -0.96 1.81", "S -1.66 -0.96 1.81", "S 1.66 0.96 -1.81", "W -1.59 -0.92 -3.30", "W 1.59 -0.92 -3.30", "W 0.00 1.83 -3.30", "W -1.59 0.92 3.30", "W 0.00 -1.83 3.30", "W 1.59 0.92 3.30", "S -3.14 -1.81 -1.68", "S -3.14 1.81 1.68", "S 3.14 1.81 1.68", "S 3.14 -1.81 -1.68", "S 0.00 3.62 -1.68", "S 0.00 -3.62 1.68"], "highest_saddle": ["K 0.00 0.00 0.00", "S -1.03 0.59 2.12", "S 1.03 -0.59 -2.12", "S -0.72 2.21 -1.78", "S 0.72 -2.21 1.78", "S 2.27 0.48 1.78", "S -2.27 -0.48 -1.78", "W -0.71 0.41 -3.40", "W 0.71 -0.41 3.40", "S 0.68 3.18 1.78", "S -0.68 -3.18 -1.78", "S 2.42 2.18 -1.78", "S -2.42 -2.18 1.78", "W -0.87 2.40 3.48", "W 0.87 -2.40 -3.48", "W 2.52 0.45 -3.48", "W -2.52 -0.45 3.48", "S -2.41 3.21 1.79", "S 2.41 -3.21 -1.79", "S 3.99 -0.48 -1.79", "S -3.99 0.48 1.79"]}, "notes_on_the_results": {"doubts": ["r²SCAN's barrier changed by -0.36 eV from the smaller supercell to the larger, so it may not be converged in the cell's size. The larger has twice as many layers but is only 15% wider, so the guest is hardly more dilute along them."]}, "warnings_in_any_run_including_those_set_aside": {"cutoff_below_recommended": "The cutoff of 420 eV is below the recommended 500 eV.", "neb_end_point": "The last end point has a residual force of 0.0722 eV/Å, so the barrier from this end point is underestimated.", "neb_electronic_states": "The barrier may be based on energies from two different electronic states.", "lost_moment": "An atom or the cell lost its initial magnetic moment.", "no_starting_moments": "The calculation may have missed a lower-energy magnetic state."}, "run_times": ["a first look at one charge, with several r²SCAN relaxations side by side, in our DFT code (73 atoms): 232 s on 16 vCPUs (AMD EPYC).", "a stretch of the search, which is many r²SCAN relaxations and elastic bands, in our DFT code, 2 runs (73 to 193 atoms): 4,163 to 6,703 s each on 16 vCPUs (AMD EPYC).", "r²SCAN single point, in our DFT code, 2 runs (73 atoms): 21 to 24 s each on 16 vCPUs (AMD EPYC).", "r²SCAN single point, at the higher cutoff and on the finer mesh, in our DFT code, 2 runs (193 atoms): 239 to 247 s each on 16 vCPUs (AMD EPYC).", "relaxations in r²SCAN and then in HSE06, in our DFT code (73 atoms): 104 s on 16 vCPUs (AMD EPYC).", "elastic bands in r²SCAN and then in HSE06, with their ends' relaxations, in our DFT code (73 atoms): 416 s on 16 vCPUs (AMD EPYC).", "HSE06 single point, in our DFT code (73 atoms): 54 s on 16 vCPUs (AMD EPYC).", "r²SCAN single points that test a closed shell against spin-polarised states, in our DFT code (193 atoms): 505 s on 16 vCPUs (AMD EPYC).", "r²SCAN and HSE06 single points that test a closed shell against spin-polarised states, in our DFT code, 2 runs (73 atoms): 385 to 454 s each on 16 vCPUs (AMD EPYC)."]}